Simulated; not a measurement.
{"formula": "YAgTeSe", "space_group": "P2_1", "property": "band gap under pressure", "method": {"name": "r²SCAN+rVV10, from cells of slightly less and more volume with the shape and atoms relaxed, at 0 K", "program": "dft", "known_error": "In our tests of r²SCAN on nine mostly stiff crystals without moments, the gap's dE/d ln V was on average 1.0 eV from the measured one and its dE/dP 7 meV per GPa, though a soft crystal's error per GPa can be many times that."}, "notes": ["The slopes leave out spin–orbit coupling, which can change them.", "The remaining notes are on the crystal's structure and ground state.", "r²SCAN+rVV10 puts Cu's and Ag's filled d levels too high, so such a compound's gap is typically 0.6 to 1.1 eV too narrow, and can close."], "values": {"gap_slope_with_pressure_meV_per_GPa": -24.9, "gap_slope_with_log_volume_eV": 1.35, "least_direct_gap_slope_with_log_volume_eV": 1.34, "hydrostatic_bulk_modulus_GPa": 54.2}, "structure": {"cell": {"a": 4.435, "b": 6.944, "c": 6.935, "beta": 91.11}, "sites": [["Ag", "2a", 0.0024, 0, 0.2471], ["Y", "2a", 0.2107, 0.4832, 0.2757], ["Te", "2a", 0.2921, 0.1963, 0.9476], ["Se", "2a", 0.2717, 0.7889, 0.546]], "relaxed_in": "r²SCAN+rVV10", "starting_structure": "a calculated one from the Open Quantum Materials Database"}, "ground_state": {"method": "r²SCAN+rVV10", "program": "dft", "energy_above_hull_meV_per_atom": 48, "band_gap_eV": 1.04, "band_gap_with_spin_orbit_eV": 0.99, "magnetic_order": "none"}, "notes_on_the_results": {"notes": ["With 2% less and more volume (steps of 0.02 in ln V), and the shape and atoms relaxed, the pressure changes by +1.12 and −1.05 GPa, which is a bulk modulus of 54.2 GPa. Each 1% of volume changes a by 0.38%, b by 0.29% and c by 0.33%, and the angles too.", "The r²SCAN+rVV10 gap changes by −29 meV when squeezed and by +25 meV when stretched, so dE/d ln V is 1.35 eV and dE/dP is −24.9 meV per GPa.", "The gap stays direct, so the least direct gap has nearly the same slope."]}, "run_times": {"this_property": ["r²SCAN+rVV10 relaxation in a fixed cell, 7 runs (8 atoms, 180 k-points): from 17 s to 26 s (both of those: 4 steps) on 16 vCPUs (AMD EPYC), summing to 2.5 min.", "r²SCAN+rVV10 single point with band energies, 3 runs (8 atoms, 48 k-points, bands at 69 k-points): 23 to 24 s each on 4 vCPUs (AMD EPYC), summing to 71 s.", "Together these used 44 vCPU-minutes."]}}